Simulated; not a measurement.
{"formula": "SrAu8Al4", "space_group": "I4/mmm", "property": "relaxed structure and formation energy", "method": {"name": "r²SCAN", "program": "our DFT code", "known_error": "On alloys and other crystals with few anions or none in our tests, it missed measured formation enthalpies by 0.05 eV per atom and volumes by 1.5% on average. Its competing phases and elements may have used any of our builds. Put on one zero, their energies agreed within 0.13 meV per atom in nine of ten, but about one magnetic run in fifty ended in another state."}, "notes": ["A learned potential took the relaxation's first steps, and DFT finished it. No distortion of lower symmetry was looked for, except any that an order of spins or orbitals brings, so the crystal may be unstable against one.", "The values with spin–orbit coupling rest on a further run, with no atom moved. All the others leave it out. In our tests on six compounds, our DFT code and VASP differed by 0.01 eV per atom on average in the coupling's effect on the formation energy.", "The hull is built from a list of measured and predicted phases of these elements, in the same method. Most of those were relaxed by a learned potential and then loosely by DFT, which in a few left the potential's cell as it was.", "In our tests the cohesive energies of 22 transition metals missed by 0.4 eV per atom on average, and a compound carries its elements' errors in proportion.", "The states at the Fermi level are averaged over about 0.1 eV.", "A label such as Au1 counts that element's sites, in the structure's order.", "The formation energy is relative to fcc Sr (ferromagnetic in r²SCAN, unlike the real metal; the moments lower that metal by about 8 meV per Sr atom), fcc Au and fcc Al.", "Our list of phases has no other structure of this formula, so none was compared."], "structure": {"cell": {"a": 9.179, "c": 5.556}, "sites": [["Sr", "2a", 0, 0, 0], ["Au", "8i", 0.3305, 0, 0], ["Au", "8j", 0.2775, 0.5, 0], ["Al", "8f", 0.25, 0.25, 0.25]], "relaxed_in": "r²SCAN", "before_relaxation": {"source": "a calculated one from the Alexandria database", "space_group": "I4/mmm", "cell": {"a": 9.289, "c": 5.564}, "sites": [["Sr", "2a", 0, 0, 0], ["Au", "8i", 0.3317, 0, 0], ["Au", "8j", 0.2777, 0.5, 0], ["Al", "8f", 0.25, 0.25, 0.25]]}}, "values": {"formation_energy_eV_per_atom": -0.46, "energy_above_hull_meV_per_atom": 26, "cohesive_energy_eV_per_atom": 3.81, "band_gap_eV": 0.0, "states_at_fermi_level_per_eV_per_atom": 0.33, "unenhanced_sommerfeld_coefficient_mJ_per_K2_per_mol_of_atoms": 0.79, "density_g_per_cm3": 12.57, "volume_Å3_per_atom": 18.01, "magnetic_order": "none", "formation_energy_with_spin_orbit_eV_per_atom": -0.473, "band_gap_with_spin_orbit_eV": 0.0, "states_at_fermi_level_with_spin_orbit_per_eV_per_atom": 0.34, "dimensions_of_bonding": 3, "is_polar": false, "nearest_neighbours_Å": {"Au–Al": 2.69, "Sr–Au": 3.03}, "neighbours": {"Sr": "12 Au (4 at 3.03 and 8 at 3.45 Å) and 8 Al at 3.53 Å", "Au1": "4 Al at 2.78 Å, 9 Au (5 at 2.95 to 3.11 and 4 at 3.54 Å) and 1 Sr at 3.03 Å", "Au2": "4 Al at 2.69 Å, 6 Au (2 at 2.89, 2 at 2.95 and 2 at 2.98 Å) and 2 Sr at 3.45 Å [distorted icosahedron]", "Al": "8 Au (4 at 2.69 and 4 at 2.78 Å), 2 Al at 2.78 Å and 2 Sr at 3.53 Å [icosahedron]"}, "lowest_mixture_of_other_formulas": [{"formula": "Au7Al4", "space_group": "P2_1/m", "share_of_atoms": 0.529, "formation_energy_eV_per_atom": -0.349, "structure_is_from": "our own calculations"}, {"formula": "Sr2Au6Al3", "space_group": "R-3c", "share_of_atoms": 0.247, "formation_energy_eV_per_atom": -0.702, "structure_is_by_analogy": true}, {"formula": "Sr2Au9Al3", "space_group": "C2/c", "share_of_atoms": 0.224, "formation_energy_eV_per_atom": -0.571, "structure_is_from": "Alexandria"}], "energy_above_that_mixture_meV_per_atom": 26}, "notes_on_the_results": {"notes": ["No lower state came from starting with parallel spins."]}, "run_times": {"relaxation_and_ground_state": ["The learned potential PET-MAD, first guess at the structure, which DFT may not use (13 atoms): 16 s on 4 vCPUs (AMD EPYC).", "Our DFT code, r²SCAN single point, 5 runs (13 atoms): from 12 s (160 k-points, light settings) to 25 s (384 k-points) on 4 vCPUs (AMD EPYC), summing to 90 s.", "Our DFT code, r²SCAN relaxation (13 atoms, 160 k-points, 5 steps): 11 s on 16 vCPUs (AMD EPYC).", "Our DFT code, r²SCAN single point with band energies (13 atoms, 180 k-points, bands at 94 k-points): 12 s on 16 vCPUs (AMD EPYC).", "Our DFT code, r²SCAN single point with density of states (13 atoms, 6×6×6 k-mesh, 12×12×12 k-mesh for the density of states): 11 s on 16 vCPUs (AMD EPYC).", "Our DFT code, r²SCAN+SOC single point with density of states (13 atoms, 6×6×6 k-mesh, 12×12×12 k-mesh for the density of states): 58 s on 16 vCPUs (AMD EPYC).", "Together these used 32 vCPU-minutes."]}}